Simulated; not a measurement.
{"formula": "Hf7TiO16", "space_group": "P1", "property": "point defect", "of": {"defect": "O vacancy", "site": ["O", "1a", 0.3646, 0.1249, 0.3001]}, "method": {"name": "r²SCAN supercell at one k-point, searched from several starting structures in PBEsol, corrected for its size, and set against HSE06's band edges", "program": "VASP 6.6.1, with our DFT code for the band edges and the permittivity, and pydefect 0.10.1 for the correction", "known_error": "Seven anion vacancies' levels were 0.6 eV from measured ones on average; formation energies were 0.5 eV off for Schottky and Frenkel pairs, nearly all in halides, and a like calculation of neutral oxygen vacancies was 0.8 eV off."}, "notes": ["The remaining notes are on the crystal's structure and ground state.", "In a wide-gap oxide of Ti, V, Nb, Ta, Mo or W, the gap in r²SCAN is typically 0 to 15% below the measured edge of absorption, by our tests."], "caution": "Some of these results are doubtful; see the notes after them.", "values": {"host_band_gap_eV": 4.75, "stable_charges": [2, 1, 0], "further_charges_may_be_stable": true, "transition_levels": [{"charges": "+2/+1", "above_valence_band_eV": 3.51, "below_conduction_band_eV": 1.23}, {"charges": "+1/0", "above_valence_band_eV": 3.66, "below_conduction_band_eV": 1.09}], "formation_energy_with_fermi_level_at_valence_band_top_eV": {"+2": -5.07, "+1": -1.55, "0": 2.1}, "formation_energy_with_fermi_level_in_mid_gap_eV": -0.32, "growth_for_these_energies": {"favours_the_defect": "most", "chemical_potentials_from_elements_at_0_K_eV": {"O": -4.0}, "in_equilibrium_with": ["the phases into which the crystal would decompose, in its place", "solid HfO₂ from the Materials Project", "solid Ti₅O₉"]}, "opposite_growth": {"chemical_potentials_from_elements_at_0_K_eV": {"O": -1.1}, "in_equilibrium_with": ["the phases into which the crystal would decompose, in its place", "O₂ gas at 1000 K and 1 bar"], "adds_to_formation_energy_eV": 2.9}, "unpaired_electrons": {"+2": 0, "+1": 1, "0": 0}, "capture_of_a_carrier": {"charge_before": 1, "captures": "hole", "zero_phonon_line_eV": 3.51, "relaxation_energy_eV": 1.14, "mean_phonon_energy_meV": 55, "huang_rhys_factor": 20.6, "classical_barrier_to_nonradiative_capture_eV": 1.23, "emission_peak_if_radiative_eV": 2.37, "emission_width_at_300_K_eV": 0.67}}, "structure": {"cell": {"a": 7.06, "b": 7.124, "c": 7.235, "alpha": 118.87, "beta": 119.17, "gamma": 90.49}, "sites": [["Hf", "1a", 0, 0, 0], ["Hf", "1a", 0.0075, 0.5163, 0.0634], ["Hf", "1a", 0.0269, 0.5351, 0.5632], ["Hf", "1a", 0.4781, 0.4805, 0.4979], ["Hf", "1a", 0.4913, 0.5043, 0.9958], ["Hf", "1a", 0.5164, 0.0303, 0.5565], ["Hf", "1a", 0.9709, 0.9864, 0.4948], ["Ti", "1a", 0.5167, 0.0335, 0.071], ["O", "1a", 0.0901, 0.3517, 0.2545], ["O", "1a", 0.1578, 0.5201, 0.8902], ["O", "1a", 0.1704, 0.915, 0.8098], ["O", "1a", 0.2937, 0.1664, 0.6597], ["O", "1a", 0.3516, 0.706, 0.3921], ["O", "1a", 0.3646, 0.1249, 0.3001], ["O", "1a", 0.3793, 0.6273, 0.7487], ["O", "1a", 0.4819, 0.3355, 0.1593], ["O", "1a", 0.5891, 0.8594, 0.2433], ["O", "1a", 0.6491, 0.0246, 0.9026], ["O", "1a", 0.6568, 0.4096, 0.7998], ["O", "1a", 0.8001, 0.6686, 0.6678], ["O", "1a", 0.8363, 0.2129, 0.3938], ["O", "1a", 0.8638, 0.6293, 0.3029], ["O", "1a", 0.8755, 0.1294, 0.7555], ["O", "1a", 0.9851, 0.8443, 0.1669]], "relaxed_in": "r²SCAN", "starting_structure": "an ordered model of a disordered alloy, made by putting other elements into a structure from the Materials Project or the Crystallography Open Database and relaxing it with the learned potential PET-OMat"}, "ground_state": {"method": "r²SCAN", "program": "our DFT code", "energy_above_hull_meV_per_atom": 38, "magnetic_order": "none"}, "notes_on_the_results": {"notes": ["Charges from +2 to 0 were calculated, in a supercell of 96 atoms whose images lie 10.1 Å apart. There, at one mean-value k-point, away from Γ, VASP relaxed eight defect structures with PBEsol, and then, with r²SCAN, the best at each charge that the defect held. A relaxation stops, often at its first step in the second functional, once it is predicted to gain under 4 meV more in the first or 8 meV in the second, and that gain is counted. One that runs out of steps may have up to 50 meV left. The size correction (after Kumagai and Oba) uses a static permittivity of 22 to 30 by axis. Of three sites it is on the one that is lowest at a charge of +2, by 0.27 and 0.45 eV in PBEsol. Its other charges were started only there, and on another site its levels may differ. Of the 16 sites that O has, only three were calculated.", "Aligned by the mean electrostatic potential, HSE06's valence-band top lies 0.70 eV below r²SCAN's, and its conduction-band bottom 0.61 eV above r²SCAN's, whose gap is 3.43 eV with the supercell's settings. These values leave out spin–orbit coupling, which hardly changes the ground state's gap. Unless it is said below, a deep level stays put while those edges move, so its depth changes by that edge's shift.", "At a charge of +2, its 3 nearest Hf (at first 2.08 to 2.19 Å away) move about 0.25 Å outwards, its nearest Ti (at first 2.24 Å away) moves about 0.1 Å outwards, and its 3 nearest O (at first 2.49 to 2.53 Å away) move about 0.2 Å inwards. At a charge of +1, with one unpaired electron and 59% of the atoms' spin on one Ti and one Hf, its 3 nearest Hf (at first 2.08 to 2.19 Å away) move about 0.15 Å outwards, its nearest Ti (at first 2.24 Å away) moves by under 0.05 Å on average, and its 3 nearest O (at first 2.49 to 2.53 Å away) move about 0.1 Å inwards. At a charge of 0, its 3 nearest Hf (at first 2.08 to 2.19 Å away) move by under 0.05 Å on average, its nearest Ti (at first 2.24 Å away) moves about 0.1 Å inwards, and its 3 nearest O (at first 2.49 to 2.53 Å away) move about 0.05 Å inwards.", "These energies put the crystal 38 meV per atom above its competing phases of other formulas, so it is taken as level with them, which narrows the chemical potentials' range or fixes them.", "At a charge of +1 the defect can capture a hole from the valence-band top, which frees 3.51 eV. The atoms then move, by 3.6 amu^½ Å in mass-weighted distance, and give 1.14 eV to phonons, so the emission peaks at 2.37 eV. Of that relaxation, 0.33 eV is the correction for the cell's size, mostly for the ions' polarisation beyond it. The motion and its forces are only those within the cell. By the forces that set off that motion, the phonons' mean energy is 55 meV, and so the Huang–Rhys factor is 21. That makes the band 0.59 eV wide at half its height in the cold, and 0.67 eV at 300 K. The two states' parabolas cross 1.2 eV up, which is the classical barrier to capture without light. Any error in HSE06's gap passes into these energies. Stiff modes rule the phonons' mean energy, so the Huang–Rhys factor is a lower bound. The hole is taken from its band's edge, though by this method it first traps itself in this crystal, by 0.65 eV, which would lower the zero-phonon line by as much. In our tests in GaN, this method's emission peaks were 0.15 to 0.9 eV too low.", "No run was made at a negative charge, since the search stops where PBEsol shows no level of the defect's own for more electrons, so such a state isn't ruled out.", "O₂ is taken as no richer than at 1000 K and 1 bar, and all else is at 0 K. With the Fermi level less than 2.53 eV above the valence-band top its energy is below zero, so it would form until it had pushed the Fermi level back.", "The charge +1 is stable by only 0.07 eV, which is within this method's error, so it may not be stable at all. In such a compound of Ti, HSE06's gap may be too wide as well as too narrow, and the levels' depths err with it. The edges' error also passes into the formation energies of charged states, and of those with a shallow or localised carrier."]}, "run_times": {"this_property": ["Our DFT code, r²SCAN single point (24 atoms, 48 k-points): 14 s on 16 vCPUs (AMD EPYC).", "Our DFT code, HSE06 single point with band energies (24 atoms, 3×3×3 k-mesh, bands at 2 k-points): 3.2 min on 16 vCPUs (AMD EPYC).", "Our DFT code, r²SCAN single point with band energies (24 atoms, 4×4×4 k-mesh, bands at 4 k-points): 16 s on 16 vCPUs (AMD EPYC).", "Our DFT code, r²SCAN DFPT Γ-point phonons, permittivity and Born charges with their ground state (24 atoms, 48 k-points, further k-points of its own for the field's response): 3.3 min on 16 vCPUs (AMD EPYC).", "pydefect, finite-size charge corrections, 10 runs: 2 to 4 s each on 4 vCPUs (AMD EPYC), summing to 26 s.", "Its runs, timed or not, include those on the perfect crystal, and any on an element, but not those behind its hull of competing phases."]}}